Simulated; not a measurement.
{"material": "amorphous Ca₀.₈Si₀.₂O₁.₀₃N₀.₁₁ on 4H-SiC", "family": "amorphous insulators on GaN and silicon carbide", "design": {"channel": "4H-SiC", "host": "Ca", "guest": "Si", "share": 0.2, "nitrogen": 0.1}, "what": "one cell of amorphous Ca₀.₈Si₀.₂O₁.₀₃N₀.₁₁", "formula": "Ca43N6O56Si11", "method": "Quenched from the melt with the learned potential PET-MAD, which also gave the vibrations, and relaxed with its cell in r²SCAN (our DFT code). The gap with vibrations is from one snapshot, so its difference from the gap at rest is noisy. A gap is at Γ. It passes over one filled level for every 20 anions, and up to as many empty ones that are spread over fewer than ten atoms. The optical permittivity is from r²SCAN in VASP.", "check_against_measurements": {"summary": "Barriers for holes were compared with 18 photoemission values from three groups, mostly of simple oxides on GaN. A change of insulator within one group's values was 0.63 eV off, against 1.03 eV for predicting no change, but among the metal oxides alone it was hardly better than predicting no change. Barriers for electrons failed the same check (1.6 eV off, no better than no change), and oxynitrides, the interface's own dipole and the other properties are unchecked.", "properties": {"barrier for holes": {"bar": "missed, with an error in a change of 0.63 eV, where 0.5 was allowed and predicting no change gives 1.03", "least_change_taken_as_resolved": "0.65 eV"}}, "failed": {"barrier for electrons": "an error in a change of 1.63 eV, against a bar of 0.50 and 1.60 for predicting no change"}}, "caveats": ["By our own rule, a cell is partly crystallised if its cations' strongest Bragg peak is over half a perfect crystal's. Glassy ones have 0.15 to 0.4 of it, and some lie between.", "The hybrid's gaps of these glasses can miss those of real films by about 2 eV either way. Silica's is 9.9 eV against a measured 8.9 (Afanas'ev and Stesmans, 2000), and MgO's barriers on GaN are 2.3 eV for holes and 0.1 for electrons, against a measured 1.2 and 2.8 (Supardan and colleagues, 2019)."], "caution": "Some of these results are doubtful; see the notes after them.", "quench_ps": 13.8, "partly_crystallised": false, "gap_ev": {"r2scan": 2.416, "hse06": 3.121, "dielectric_dependent_pbe0": 3.467, "dielectric_dependent_pbe0_with_vibrations": 3.379}, "cations": {"Ca": {"anions_around": 5.256, "median_bond_angstrom": 2.37}, "Si": {"anions_around": 4.0, "median_bond_angstrom": 1.647}}, "largest_force_left_ev_angstrom": 0.019, "structure_from_learned_potential": {"lattice_angstrom": [[12.225, 0.0, 0.0], [0.0, 12.225, 0.0], [0.0, 0.0, 12.225]], "sites_fractional": [["Ca", 0.3118, 0.7654, 0.1596], ["O", 0.2577, 0.6247, 0.872], ["O", 0.32, 0.6324, 0.2904], ["Si", 0.3054, 0.5499, 0.9731], ["O", 0.5731, 0.8322, 0.449], ["O", 0.2588, 0.8477, 0.7631], ["Ca", 0.9302, 0.8291, 0.5556], ["Ca", 0.1238, 0.1426, 0.3188], ["O", 0.1228, 0.6982, 0.6594], ["Ca", 0.72, 0.9562, 0.4812], ["O", 0.7181, 0.9149, 0.0772], ["O", 0.93, 0.4679, 0.3536], ["Ca", 0.4199, 0.5009, 0.1694], ["Ca", 0.6743, 0.7495, 0.7953], ["Si", 0.7479, 0.0244, 0.0035], ["O", 0.5548, 0.8174, 0.9217], ["O", 0.6578, 0.5869, 0.6828], ["Ca", 0.898, 0.2208, 0.5757], ["Si", 0.0702, 0.0503, 0.6291], ["O", 0.7698, 0.4579, 0.0458], ["Ca", 0.6301, 0.1996, 0.1551], ["Ca", 0.177, 0.8092, 0.9293], ["O", 0.2768, 0.5571, 0.4991], ["O", 0.9618, 0.9414, 0.1495], ["Ca", 0.5902, 0.4712, 0.3709], ["Ca", 0.4025, 0.7601, 0.8708], ["O", 0.0091, 0.2716, 0.9773], ["N", 0.5839, 0.5837, 0.2203], ["O", 0.4882, 0.2349, 0.4646], ["O", 0.3606, 0.4323, 0.3468], ["O", 0.0088, 0.7573, 0.9049], ["O", 0.7534, 0.56, 0.4069], ["Si", 0.1894, 0.8171, 0.6498], ["O", 0.286, 0.1691, 0.431], ["Ca", 0.5116, 0.9501, 0.04], ["Ca", 0.9539, 0.6608, 0.7631], ["O", 0.0659, 0.317, 0.2607], ["O", 0.2155, 0.4193, 0.6655], ["O", 0.3431, 0.3076, 0.1206], ["Ca", 0.2343, 0.9682, 0.4658], ["Ca", 0.2652, 0.0408, 0.8401], ["O", 0.3609, 0.227, 0.627], ["Ca", 0.3403, 0.346, 0.7766], ["O", 0.2048, 0.5092, 0.0517], ["N", 0.8448, 0.8144, 0.7252], ["O", 0.1613, 0.1205, 0.7008], ["Ca", 0.1803, 0.2574, 0.5739], ["Ca", 0.0265, 0.8331, 0.2816], ["O", 0.9059, 0.5498, 0.5655], ["O", 0.4165, 0.0275, 0.5223], ["Ca", 0.7706, 0.5361, 0.2182], ["Ca", 0.8861, 0.8256, 0.0279], ["Ca", 0.2906, 0.5983, 0.6888], ["Ca", 0.3237, 0.115, 0.0812], ["O", 0.3195, 0.9236, 0.0043], ["Ca", 0.0562, 0.6185, 0.0319], ["N", 0.3669, 0.2077, 0.9136], ["O", 0.6025, 0.3147, 0.2876], ["Ca", 0.4945, 0.7071, 0.3366], ["Ca", 0.771, 0.427, 0.6925], ["Ca", 0.5136, 0.976, 0.3157], ["O", 0.7923, 0.3702, 0.5038], ["Ca", 0.0371, 0.2068, 0.8135], ["O", 0.3857, 0.6417, 0.0377], ["O", 0.7899, 0.1185, 0.0898], ["Si", 0.3931, 0.1585, 0.5168], ["O", 0.0592, 0.3558, 0.4767], ["O", 0.5268, 0.5836, 0.5127], ["O", 0.0633, 0.1124, 0.511], ["O", 0.9554, 0.0696, 0.6961], ["N", 0.7539, 0.8457, 0.6342], ["O", 0.2822, 0.8106, 0.5536], ["O", 0.4707, 0.0982, 0.1842], ["O", 0.1645, 0.9507, 0.3049], ["O", 0.8734, 0.8741, 0.3864], ["Si", 0.8134, 0.5714, 0.99], ["Ca", 0.6689, 0.2155, 0.4345], ["O", 0.4709, 0.6955, 0.6985], ["Ca", 0.3916, 0.4051, 0.5338], ["Ca", 0.6948, 0.6983, 0.519], ["Ca", 0.9838, 0.9195, 0.8138], ["O", 0.7067, 0.6364, 0.9454], ["O", 0.641, 0.0656, 0.9366], ["Si", 0.405, 0.3133, 0.9996], ["Ca", 0.855, 0.3471, 0.9164], ["O", 0.1519, 0.1385, 0.1401], ["O", 0.5389, 0.3038, 0.023], ["O", 0.7467, 0.1169, 0.5751], ["O", 0.8492, 0.9959, 0.9208], ["O", 0.8721, 0.6426, 0.0893], ["O", 0.1044, 0.0074, 0.9244], ["O", 0.6736, 0.0619, 0.3319], ["Si", 0.0511, 0.4053, 0.3541], ["Si", 0.8479, 0.4854, 0.4628], ["Ca", 0.5988, 0.4652, 0.9459], ["Ca", 0.57, 0.2119, 0.8616], ["O", 0.4547, 0.4811, 0.6889], ["O", 0.6815, 0.3518, 0.8315], ["Ca", 0.8045, 0.978, 0.2389], ["N", 0.0973, 0.9163, 0.6172], ["Ca", 0.9799, 0.1062, 0.0474], ["O", 0.9128, 0.3114, 0.7348], ["Ca", 0.775, 0.0138, 0.7277], ["Ca", 0.5917, 0.7214, 0.084], ["Ca", 0.4203, 0.2559, 0.2888], ["Ca", 0.4573, 0.8527, 0.5868], ["N", 0.3898, 0.4423, 0.9429], ["O", 0.1435, 0.5052, 0.3443], ["O", 0.4836, 0.8338, 0.1969], ["O", 0.1321, 0.7667, 0.1136], ["Ca", 0.1466, 0.9561, 0.1152], ["Si", 0.5293, 0.5837, 0.6478], ["O", 0.9011, 0.538, 0.8954], ["Ca", 0.0979, 0.5196, 0.5634], ["Ca", 0.1463, 0.3243, 0.0928], ["Si", 0.2749, 0.5361, 0.369]]}, "structure_after_r2scan": {"lattice_angstrom": [[12.378, -0.323, 0.154], [-0.323, 11.78, -0.124], [0.154, -0.124, 12.342]], "sites_fractional": [["Ca", 0.3057, 0.7712, 0.168], ["O", 0.2689, 0.6292, 0.8672], ["O", 0.3178, 0.6407, 0.3055], ["Si", 0.3035, 0.5502, 0.9674], ["O", 0.576, 0.8359, 0.4568], ["O", 0.2545, 0.8507, 0.7683], ["Ca", 0.9368, 0.8113, 0.5536], ["Ca", 0.1115, 0.1283, 0.3174], ["O", 0.1169, 0.6958, 0.6657], ["Ca", 0.7314, 0.9553, 0.4808], ["O", 0.7228, 0.9081, 0.0895], ["O", 0.9345, 0.4752, 0.354], ["Ca", 0.4135, 0.5094, 0.1651], ["Ca", 0.6711, 0.7541, 0.8006], ["Si", 0.7524, 0.0244, 0.0185], ["O", 0.5592, 0.8028, 0.9412], ["O", 0.6491, 0.5804, 0.6924], ["Ca", 0.9109, 0.2297, 0.5747], ["Si", 0.0714, 0.06, 0.6355], ["O", 0.7567, 0.4417, 0.037], ["Ca", 0.6384, 0.21, 0.1451], ["Ca", 0.1737, 0.8037, 0.9305], ["O", 0.2593, 0.5338, 0.502], ["O", 0.9616, 0.9327, 0.1493], ["Ca", 0.5853, 0.4629, 0.366], ["Ca", 0.4048, 0.7796, 0.8759], ["O", 0.0139, 0.277, 0.9681], ["N", 0.5788, 0.5777, 0.222], ["O", 0.4923, 0.2511, 0.437], ["O", 0.3592, 0.4334, 0.3417], ["O", 0.0021, 0.754, 0.9054], ["O", 0.7513, 0.5582, 0.4046], ["Si", 0.187, 0.8208, 0.6569], ["O", 0.2872, 0.174, 0.4161], ["Ca", 0.5119, 0.9464, 0.0572], ["Ca", 0.9395, 0.6544, 0.7693], ["O", 0.0471, 0.302, 0.2643], ["O", 0.1919, 0.4116, 0.6938], ["O", 0.338, 0.3131, 0.115], ["Ca", 0.2303, 0.9619, 0.4631], ["Ca", 0.2576, 0.0483, 0.8274], ["O", 0.3638, 0.241, 0.604], ["Ca", 0.3424, 0.3419, 0.7704], ["O", 0.1937, 0.4952, 0.0266], ["N", 0.8437, 0.8155, 0.7236], ["O", 0.158, 0.1449, 0.7038], ["Ca", 0.1872, 0.2655, 0.5586], ["Ca", 0.0149, 0.8112, 0.2747], ["O", 0.9053, 0.5764, 0.5549], ["O", 0.4172, 0.0342, 0.4948], ["Ca", 0.7586, 0.4976, 0.2173], ["Ca", 0.8795, 0.8149, 0.0282], ["Ca", 0.2873, 0.605, 0.6875], ["Ca", 0.3229, 0.1058, 0.0732], ["O", 0.3225, 0.9127, 0.0204], ["Ca", 0.0488, 0.6037, 0.0304], ["N", 0.36, 0.2067, 0.9095], ["O", 0.6711, 0.3326, 0.2789], ["Ca", 0.4946, 0.7085, 0.3414], ["Ca", 0.7571, 0.4164, 0.6866], ["Ca", 0.5177, 0.9838, 0.3245], ["O", 0.802, 0.374, 0.5073], ["Ca", 0.0724, 0.2984, 0.7995], ["O", 0.3667, 0.6446, 0.0481], ["O", 0.8067, 0.1207, 0.1012], ["Si", 0.3965, 0.1687, 0.4951], ["O", 0.0548, 0.3576, 0.4761], ["O", 0.5281, 0.5761, 0.518], ["O", 0.0715, 0.1128, 0.513], ["O", 0.9553, 0.0771, 0.6964], ["N", 0.7676, 0.8393, 0.6331], ["O", 0.2812, 0.8121, 0.5618], ["O", 0.4694, 0.1032, 0.1857], ["O", 0.1566, 0.9365, 0.3058], ["O", 0.8758, 0.866, 0.3882], ["Si", 0.8153, 0.5609, 0.9955], ["Ca", 0.684, 0.2214, 0.4289], ["O", 0.4758, 0.7062, 0.6978], ["Ca", 0.403, 0.4161, 0.5227], ["Ca", 0.6922, 0.6994, 0.5155], ["Ca", 0.9818, 0.9244, 0.8156], ["O", 0.7251, 0.6396, 0.9465], ["O", 0.6417, 0.076, 0.9783], ["Si", 0.4014, 0.3172, 0.9942], ["Ca", 0.8491, 0.3291, 0.9103], ["O", 0.1561, 0.135, 0.1416], ["O", 0.5312, 0.3045, 0.0204], ["O", 0.7607, 0.1231, 0.5669], ["O", 0.8433, 0.9952, 0.925], ["O", 0.8715, 0.6283, 0.0998], ["O", 0.1114, 0.9909, 0.9324], ["O", 0.6816, 0.06, 0.335], ["Si", 0.0453, 0.4019, 0.3529], ["Si", 0.8486, 0.4956, 0.4592], ["Ca", 0.6005, 0.461, 0.9335], ["Ca", 0.5604, 0.185, 0.8641], ["O", 0.439, 0.4854, 0.6886], ["O", 0.679, 0.3319, 0.8266], ["Ca", 0.8137, 0.9815, 0.2433], ["N", 0.1002, 0.9218, 0.6281], ["Ca", 0.9893, 0.1035, 0.0334], ["O", 0.9211, 0.3481, 0.7255], ["Ca", 0.7777, 0.0161, 0.7201], ["Ca", 0.6082, 0.7253, 0.0952], ["Ca", 0.3962, 0.2508, 0.2749], ["Ca", 0.4607, 0.8751, 0.5955], ["N", 0.3951, 0.4489, 0.9389], ["O", 0.147, 0.495, 0.3256], ["O", 0.4851, 0.8341, 0.2075], ["O", 0.1269, 0.7528, 0.1154], ["Ca", 0.1402, 0.946, 0.1172], ["Si", 0.5255, 0.5871, 0.6528], ["O", 0.9073, 0.5253, 0.9066], ["Ca", 0.08, 0.5113, 0.5881], ["Ca", 0.1425, 0.3217, 0.0984], ["Si", 0.2693, 0.5311, 0.3701]]}, "notes_on_the_results": {"known_limit": "Against 12 measured cases on GaN and SiC, ten of this method's conduction edges were within about 0.8 eV, as often high as low. MgO's was about 3 eV too low, and that of an oxide of Al and Ti 1.5 eV too high. So a change in the barrier for electrons between insulators was no better than predicting none. "}, "run_times": ["r²SCAN and HSE06 on the channel's crystal in our DFT code (8 atoms): 8 s on 16 vCPUs (Intel Xeon).", "melt, quench and vibrations of the glass with PET-MAD, 6 runs (116 atoms): 1,900 to 2,046 s each on 4 vCPUs (AMD EPYC).", "r²SCAN relaxation of the glass in our DFT code, 6 runs (116 atoms): 122 to 689 s each on 16 vCPUs (AMD EPYC, Intel Xeon).", "levels of the glass in our DFT code, once with HSE06 and twice with dielectric-dependent PBE0, 6 runs (116 atoms): 315 to 653 s each on 16 vCPUs (AMD EPYC, Intel Xeon).", "melt and quench of the insulator on the channel with PET-MAD, 10 runs (287 atoms): 526 to 1,738 s each on 16 vCPUs (AMD EPYC, Intel Xeon).", "r²SCAN relaxation of the stack in our DFT code, 10 runs (383 atoms): 188 to 873 s each on 16 vCPUs (AMD EPYC, Intel Xeon)."]}